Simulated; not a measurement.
{"reaction": "[Ge(OH)₄] + C₃H₆O₃ ⇌ [Ge(C₃H₄O₃)(OH)₂(H₂O)] + H₂O", "what": "Exchange of hydroxide, oxide or water for C₃H₆O₃, to give Ge(IV) with 1 × L-lactate, at a net charge of 0", "ligand": {"name": "L-lactate", "as_a_neutral_molecule": "C₃H₆O₃", "SMILES_without_its_movable_protons,_and_with_its_donors_numbered": "[O-:1][C@@H](C)C([O-:2])=[O:3]"}, "about": "An equilibrium in water at 25 °C and infinite dilution, of the sort that decides what wet etches, cleans and polishes dissolve and keep in solution. A complex here has one central atom, and is given in its lowest form found, with whatever number of bound waters that has. Ions and ligands are crossed to fill series, so many of these species would really precipitate, polymerise or react further, or form too slowly to be seen, and none of that is considered.", "series": ["Exchange of hydroxide, oxide or water for C₃H₆O₃, to give M(IV) with 1 × L-lactate, at a net charge of 0", "Exchange of hydroxide, oxide or water for L, with a charge of 0, to give Ge(IV) with 1 × L, at a net charge of 0", "Exchange of hydroxide, oxide or water for C₃H₆O₃, to give Ge(IV) with n × L-lactate, at a net charge of 0", "Exchange of hydroxide, oxide or water for C₃H₆O₃, to give Ge(IV) with 1 × L-lactate, at a net charge of q"], "method": {"solvent": "There are two models of the water, both inside a continuum. The fuller one gives each solute 12 explicit outer waters, beyond any that are bound to its centre. The other has no outer waters. The continuum has no hydrogen bonds, and hydrates small or highly charged ions too weakly, so without outer waters a reaction that neutralises charge is often too favourable by many powers of ten.", "structures": "The learned potential OrbMol-v2, with a cheap continuum and corrections from DFT, searched the number of bound waters, the donors, the protons' places, the shape and the conformation. The lowest forms were then relaxed in B3LYP-D4 by PySCF, in C-PCM water with SMD's radii, with def2-SVP on H to F, def2-TZVP on heavier atoms (less the main groups' f functions), and diffuse functions on N, chalcogens and halogens. They were ranked by their free energy in ωB97M-V, the main method, less 8 kJ/mol for each bound water, which is our estimate of its gain from outer waters. The lowest was given outer waters, as were any close second and any likely form with one or two more bound waters, which may last only among outer ones. The lowest of those was then taken, by that method and the potential's vibrations, or by DFT's own where those were in doubt. It's used in every method. The model with no outer waters uses the form from which that cluster was begun, which needn't be its own lowest. Except under its clusters, a species is described below as it is with no outer waters.", "outer_waters": "The learned potential searched about 250 arrangements of the outer waters on that form, and B3LYP-D4 relaxed the whole of the likeliest cluster in which the solute keeps its protons and ligands. Its vibrations are from one-sided differences of DFT's forces, less the potential's estimate of their anharmonic error. A solute X has the chemical potential of X(H₂O)₁₂, less that of (H₂O)₁₂ at a twelfth of the liquid's concentration. One minimum so stands for the liquid's many arrangements. Bound waters may come off as it relaxes, which leaves more than 12 outer ones, and those further ones are subtracted at water's own chemical potential. The solute's conformation isn't searched again among the waters, so it may keep an inner hydrogen bond that they would really open. A free ligand, or an ion with only water's ligands, usually has the mean of two or three independent searches. Any CCSD(T) value with outer waters is ωB97M-V's, plus what CCSD(T) changes in the reaction without them, in which each proton is for this counted as H₃O⁺ less H₂O. There is none if a species has another form among the waters.", "free_energies": "All methods share the terms for nuclear motion: a rigid rotor with B3LYP-D4's unscaled harmonic vibrations, from differences of its forces, with Grimme's free-rotor entropy for modes under about 100 cm⁻¹. Small imaginary wavenumbers, which waters' nearly free turns often give, count as real. The terms include the spin's multiplicity and the symmetry number, which for a complex and its clusters is that of its donors on the nearest ideal polyhedron, halved if it's chiral and its ligand isn't. A linear complex has the whole molecule's, if that is larger. Other forms, conformers and orbital degeneracy aren't counted. Solutes are at 1 mol/L, and water is the pure liquid.", "energies": "Final energies are single points by PySCF, in the def2-TZVPD basis with density fitting, in SMD's continuum of water at 25 °C, with SMD18's radii for Br and I and at least 2 Å for each metal. Elements past Kr have def2's scalar-relativistic core potentials, and there is no other relativity, no spin–orbit coupling and no counterpoise correction. The second continuum is C-PCM, with 1.2 times the van der Waals radii (1.32 Å for H, and at least 2.4 Å for metals) and no surface tensions. The values in a vacuum are on the same structures. There most ions with two or more negative charges don't bind their last electrons, which only the basis holds in. CCSD(T) is a composite estimate of its basis limit in a vacuum, with ωB97M-V's solvation energy added: Hartree–Fock in quadruple zeta, MP2's correlation extrapolated from triple and quadruple zeta (both by PySCF), and Psi4's DLPNO-CCSD(T) less its local MP2 in triple zeta, with its normal cut-offs, but for a tight one on pairs and looser ones on triples. The bases are jun-cc-pV(n+d)Z for H, B to F and Al to Cl, cc-pwCVnZ for the d block, and aug-cc-pwCVnZ less its highest diffuse shell for the heavier p block, with core potentials from Cu on. The d block's outer cores and the heavier p block's d shells are correlated, and other cores are frozen. On 14 small reactions of ours, the local approximation was 0.014 eV (0.6% of their mean size) from canonical CCSD(T) on average, and at most 0.04 eV (3%), and bound every complex a little too weakly.", "water": "With outer waters, a water molecule's chemical potential is the step from (H₂O)₁₂ to (H₂O)₁₃, by the means of about 16 searches of each. Without them, it's that of one molecule in the continuum, at 55.34 mol/L.", "properties": "Charges, spins and Wiberg's bond orders are of ωB97M-V's orbitals in SMD, in intrinsic atomic orbitals that are built on the free atoms' Hartree–Fock orbitals. The frontier levels are that calculation's too, where the lowest empty one is often a diffuse state, and the dipole is about the centre of mass.", "tests": "Of 464 species that were searched again with twice the starts, 13 came out over 14 kJ/mol lower with outer waters, which is 2.5 powers of ten in a constant, and 13 as much higher. The largest fall was 25 kJ/mol. Of 925 searches of outer waters on ions that had several, 1 ended over 25 kJ/mol above their middle one, or the lower of two. Such a stray is left out, but wouldn't be noticed in a complex with a ligand, which nearly always has only one. In 189 reactions with no outer waters, ωB97M-V/def2-QZVPPD was 2.9 kJ/mol from the main method on average (4.2% of their free energies' mean size). In 189 reactions with no outer waters, ωB97M-V by Psi4 was 0.9 kJ/mol from the main method on average (1.3% of their free energies' mean size).", "runs": "The runs below include those on rival forms, whose warnings needn't apply to the forms that are used."}, "results": [{"model": "with 12 outer waters", "equation": "[Ge(OH)₄] + C₃H₆O₃ ⇌ [Ge(C₃H₄O₃)(OH)₂(H₂O)] + H₂O", "known_error": "We found too few measured constants of this sort to check it. As a rough guide, this is the check of our binding constants. Against 553 binding constants that were measured, or follow from measured constants, ωB97M-V's values with 12 outer waters were 2.5 powers of ten off on average (50% of their mean size), with a mean error of +1.8.", "scatter": "Independent searches of one solute's outer waters scatter by about 6 kJ/mol, which here is a standard deviation of about 1.3 in the value.", "log₁₀ K of exchange": {"ωB97M-V": 5.3, "PBE0-D3(BJ)": 4.9, "r²SCAN-D4": 5.6, "CCSD(T)": 4.2}, "agreement": "The 4 methods agree in sign, and span 1.4, or 26% of ωB97M-V's value. They share the structures and the model of the water, whose errors aren't in that spread."}, {"model": "with no outer waters", "equation": "[Ge(OH)₄] + C₃H₆O₃ ⇌ [Ge(C₃H₄O₃)(OH)₂(H₂O)] + H₂O", "known_error": "We found too few measured constants of this sort to check it. As a rough guide, this is the check of our binding constants. Against 553 binding constants that were measured, or follow from measured constants, ωB97M-V's values with no outer waters were 9.3 powers of ten off on average (185% of their mean size), with a mean error of +9.3.", "log₁₀ K of exchange": {"ωB97M-V": -0.4, "PBE0-D3(BJ)": -1.1, "r²SCAN-D4": -0.2, "LC-ωPBE-D3(BJ)": -0.8, "CCSD(T)": -1.6}, "agreement": "The 5 methods agree in sign, and span 1.4. They share the structures and the model of the water, whose errors aren't in that spread.", "in_another_continuum": {"ωB97M-V in C-PCM": -0.9}}], "free_energy's_parts_kJ_per_mol": {"ωB97M-V energy in a vacuum": 11.5, "ωB97M-V SMD solvation": -29.2, "B3LYP-D4 nuclear motion, with spin and symmetry": 20.2, "total with no outer waters": 2.5, "ωB97M-V change to the model with outer waters": -32.7, "total with 12 outer waters": -30.2}, "species": [{"species": "[Ge(OH)₄]", "spin": "singlet", "coordination_number": 4, "shape": "tetrahedral", "bonds_to_the_centre": [{"donor": "OH", "B3LYP-D4_lengths_Å": [1.774, 1.774, 1.774, 1.774], "ωB97M-V_bond_orders": [0.78, 0.78, 0.78, 0.78]}], "ωB97M-V_charges_e": {"Ge": 1.8, "OH, on average": -0.45}, "most_positive_proton": {"on": "O", "ωB97M-V_charge_e": 0.421, "B3LYP-D4_bond_length_Å": 0.971}, "ωB97M-V_levels_eV": {"highest filled": -11.522, "lowest empty": 0.445}, "ωB97M-V_dipole_D": 0.01, "ωB97M-V_SMD_solvation_energy_kJ_per_mol": -80.2, "CCSD_T1_diagnostic": 0.0129, "B3LYP-D4_zero_point_energy_kJ_per_mol": 140.5, "B3LYP-D4_symmetric_stretch_of_the_bonds_to_the_centre_cm⁻¹": 674, "symmetry_number": 12, "searched": {"relaxations by the learned potential": 264, "constitutions ranked by DFT": 5, "forms that DFT began to relax": 7}, "its_clusters_with_outer_waters": [{"hydrogen_bonds_given_to_the_outer_waters": 4, "hydrogen_bonds_taken_from_them": 3, "ωB97M-V_charge_on_them_e": 0.18, "B3LYP-D4_bonds_to_the_centre_Å": {"OH": [1.765, 1.769, 1.777, 1.778]}, "ωB97M-V_chemical_potential_less_that_with_no_outer_waters_kJ_per_mol": 5.1}, {"hydrogen_bonds_given_to_the_outer_waters": 4, "hydrogen_bonds_taken_from_them": 5, "ωB97M-V_charge_on_them_e": 0.08, "B3LYP-D4_bonds_to_the_centre_Å": {"OH": [1.765, 1.768, 1.78, 1.783]}, "ωB97M-V_chemical_potential_less_that_with_no_outer_waters_kJ_per_mol": 11.3}, {"hydrogen_bonds_given_to_the_outer_waters": 4, "hydrogen_bonds_taken_from_them": 5, "ωB97M-V_charge_on_them_e": 0.08, "B3LYP-D4_bonds_to_the_centre_Å": {"OH": [1.767, 1.77, 1.775, 1.782]}, "ωB97M-V_chemical_potential_less_that_with_no_outer_waters_kJ_per_mol": 9.2}]}, {"species": "C₃H₆O₃", "spin": "singlet", "the_ligands'_movable_protons_are_on": {"alcohol O": 1, "carboxyl O": 1}, "most_positive_proton": {"on": "O", "ωB97M-V_charge_e": 0.423, "B3LYP-D4_bond_length_Å": 0.983}, "ωB97M-V_most_negative_donor's_charge_e": -0.63, "ωB97M-V_levels_eV": {"highest filled": -10.341, "lowest empty": 0.957}, "ωB97M-V_dipole_D": 5.71, "ωB97M-V_SMD_solvation_energy_kJ_per_mol": -52.0, "CCSD_T1_diagnostic": 0.0137, "B3LYP-D4_zero_point_energy_kJ_per_mol": 247.4, "symmetry_number": 1, "searched": {"relaxations by the learned potential": 132, "constitutions ranked by DFT": 1, "forms that DFT began to relax": 4}, "its_clusters_with_outer_waters": [{"hydrogen_bonds_given_to_the_outer_waters": 2, "hydrogen_bonds_taken_from_them": 3, "ωB97M-V_charge_on_them_e": 0.04, "ωB97M-V_chemical_potential_less_that_with_no_outer_waters_kJ_per_mol": 10.1}, {"hydrogen_bonds_given_to_the_outer_waters": 2, "hydrogen_bonds_taken_from_them": 3, "ωB97M-V_charge_on_them_e": 0.05, "ωB97M-V_chemical_potential_less_that_with_no_outer_waters_kJ_per_mol": 19.7}, {"hydrogen_bonds_given_to_the_outer_waters": 2, "hydrogen_bonds_taken_from_them": 3, "ωB97M-V_charge_on_them_e": 0.04, "ωB97M-V_chemical_potential_less_that_with_no_outer_waters_kJ_per_mol": 4.3}]}, {"species": "[Ge(C₃H₄O₃)(OH)₂(H₂O)]", "spin": "singlet", "coordination_number": 5, "shape": "trigonal bipyramidal", "opposite_each_other": ["H₂O and carboxyl O of C₃H₄O₃"], "bonds_to_the_centre": [{"donor": "alcohol O of C₃H₄O₃", "B3LYP-D4_lengths_Å": [1.797], "ωB97M-V_bond_orders": [0.71]}, {"donor": "carboxyl O of C₃H₄O₃", "B3LYP-D4_lengths_Å": [1.909], "ωB97M-V_bond_orders": [0.51]}, {"donor": "OH", "B3LYP-D4_lengths_Å": [1.776, 1.78], "ωB97M-V_bond_orders": [0.77, 0.76]}, {"donor": "H₂O", "B3LYP-D4_lengths_Å": [2.075], "ωB97M-V_bond_orders": [0.34]}], "ωB97M-V_charges_e": {"Ge": 1.75, "C₃H₄O₃": -1.09, "OH, on average": -0.45, "H₂O": 0.24}, "most_positive_proton": {"on": "O", "ωB97M-V_charge_e": 0.454, "B3LYP-D4_bond_length_Å": 0.974}, "ωB97M-V_levels_eV": {"highest filled": -10.281, "lowest empty": 0.553}, "ωB97M-V_dipole_D": 11.85, "ωB97M-V_SMD_solvation_energy_kJ_per_mol": -130.6, "CCSD_T1_diagnostic": 0.0139, "B3LYP-D4_zero_point_energy_kJ_per_mol": 331.5, "symmetry_number": 1, "searched": {"relaxations by the learned potential": 176, "constitutions ranked by DFT": 23, "forms that DFT began to relax": 9}, "other_forms": [{"form": "[Ge(C₃H₅O₃)(OH)₃]", "spin": "singlet", "shape": "tetrahedral", "donors": {"alcohol O of C₃H₅O₃": 1, "OH": 3}, "the_ligands'_movable_protons_are_on": {"carboxyl O": 1}, "free_energy_above_it_with_no_outer_waters_kJ_per_mol": {"ωB97M-V": 6.8, "PBE0-D3(BJ)": 7.0, "r²SCAN-D4": 9.2, "LC-ωPBE-D3(BJ)": 7.0}}, {"form": "[Ge(C₃H₄O₃)(OH)₂]", "spin": "singlet", "shape": "tetrahedral", "donors": {"alcohol O of C₃H₄O₃": 1, "carboxyl O of C₃H₄O₃": 1, "OH": 2}, "free_energy_above_it_with_no_outer_waters_kJ_per_mol": {"ωB97M-V": 10.4, "PBE0-D3(BJ)": 6.9, "r²SCAN-D4": 14.3, "LC-ωPBE-D3(BJ)": 6.6}}], "B3LYP-D4_harmonic_wavenumbers_cm⁻¹": "52 74 130 147 187 209 227 235 239 264 273 276 291 332 342 384 435 546 581 647 676 701 703 731 779 875 940 954 968 1055 1113 1121 1293 1323 1334 1377 1436 1444 1593 1719 3040 3052 3132 3141 3707 3777 3779 3785", "B3LYP-D4_atoms_Å": "Ge 0.000 0.000 0.000; O 1.254 -0.805 1.004; C 2.067 -1.747 0.303; C 1.934 -3.135 0.920; C 1.692 -1.755 -1.184; O 2.279 -2.447 -2.006; O 0.695 -0.963 -1.494; H 3.116 -1.409 0.358; H 0.898 -3.498 0.835; H 2.211 -3.091 1.983; H 2.604 -3.844 0.413; O -1.670 -0.613 -0.060; O -0.621 0.943 1.741; O 0.327 1.587 -0.728; H -1.773 -1.267 -0.771; H -1.116 0.371 2.355; H 0.088 1.355 2.267; H -0.085 2.315 -0.235", "forms_compared_with_outer_waters": {"about": "Each is from its own search, and as DFT left it. Their free energies are by ωB97M-V and the learned potential's vibrations, and are unsure by about 10 kJ/mol. ", "forms": [{"form": "[Ge(C₃H₄O₃)(OH)₂(H₂O)]", "spin": "singlet", "shape": "trigonal bipyramidal", "donors": {"alcohol O of C₃H₄O₃": 1, "carboxyl O of C₃H₄O₃": 1, "OH": 2, "H₂O": 1}, "free_energy_kJ_per_mol": 0}, {"form": "[Ge(C₃H₅O₃)(OH)₃]", "spin": "singlet", "shape": "trigonal bipyramidal", "donors": {"alcohol O of C₃H₅O₃": 1, "carboxyl O of C₃H₅O₃": 1, "OH": 3}, "the_ligands'_movable_protons_are_on": {"carboxyl O": 1}, "free_energy_kJ_per_mol": 16}]}, "its_clusters_with_outer_waters": [{"hydrogen_bonds_given_to_the_outer_waters": 4, "hydrogen_bonds_taken_from_them": 4, "ωB97M-V_charge_on_them_e": 0.17, "B3LYP-D4_bonds_to_the_centre_Å": {"alcohol O of C₃H₄O₃": [1.808], "carboxyl O of C₃H₄O₃": [1.936], "OH": [1.787, 1.79], "H₂O": [1.938]}, "ωB97M-V_chemical_potential_less_that_with_no_outer_waters_kJ_per_mol": -21.8}], "the_first_cluster's_B3LYP-D4_atoms_Å": "Ge 0.000 0.000 0.000; O 1.536 -0.464 0.833; C 2.567 -1.006 0.013; C 2.969 -2.395 0.497; C 2.095 -1.032 -1.443; O 2.801 -1.420 -2.379; O 0.885 -0.613 -1.610; H 3.439 -0.328 0.050; H 2.118 -3.090 0.425; H 3.296 -2.340 1.545; H 3.801 -2.786 -0.108; O -1.395 -1.091 -0.242; O -0.662 0.530 1.743; O -0.145 1.609 -0.771; H -1.378 -1.464 -1.163; H -1.589 0.978 1.735; H -0.043 1.185 2.217; H -0.720 2.285 -0.322; O -2.319 4.926 -2.015; H -2.303 4.268 -2.758; H -1.712 5.629 -2.290; O 1.941 3.677 -3.569; H 1.246 2.977 -3.649; H 1.488 4.505 -3.789; O 0.011 1.713 -3.526; H 0.235 0.823 -3.878; H -0.050 1.609 -2.547; O -2.326 3.034 -3.993; H -2.305 3.414 -4.884; H -1.486 2.514 -3.912; O -2.909 1.764 1.660; H -2.557 2.548 1.175; H -3.399 1.234 0.984; O 0.686 -0.907 -4.393; H 1.483 -1.132 -3.868; H 0.888 -1.158 -5.307; O -1.437 -2.043 -2.833; H -0.730 -1.651 -3.393; H -2.266 -1.817 -3.280; O -1.533 3.676 0.278; H -1.798 4.178 -0.533; H -0.728 4.112 0.637; O 0.901 2.247 2.903; H 0.554 2.532 3.762; H 0.940 3.067 2.348; O 0.975 4.390 1.198; H 1.512 4.066 0.426; H 1.356 5.241 1.462; O 2.191 3.097 -0.840; H 2.189 3.436 -1.764; H 1.426 2.478 -0.828; O -3.889 0.077 -0.256; H -3.022 -0.399 -0.254; H -4.537 -0.572 0.056"}], "run_times": ["a search by a learned potential (OrbMol-v2, with a cheap continuum), with single points by B3LYP-D4 in C-PCM water in PySCF, 3 runs (3 to 12 atoms): 18 to 79 s each on 8 vCPUs (AMD EPYC, Intel Xeon).", "relaxation of the likeliest forms by B3LYP-D4 in C-PCM water, in PySCF, 4 runs (3 to 12 atoms): 17 to 184 s each on 4 vCPUs (AMD EPYC).", "a search by a learned potential (OrbMol-v2, with a cheap continuum), with single points and forces by B3LYP-D4 in C-PCM water in PySCF, 2 runs (15 to 24 atoms): 105 to 671 s each on 8 vCPUs (AMD EPYC).", "vibrations by B3LYP-D4 in C-PCM water, in PySCF, 3 runs (3 to 12 atoms): 5 to 168 s each on 4 vCPUs (AMD EPYC).", "def2-TZVPD single points in PySCF, in four functionals in SMD water, and in ωB97M-V also in C-PCM and a vacuum, 13 runs (3 to 21 atoms): 11 to 703 s each on 4 vCPUs (AMD EPYC, Intel Xeon).", "a search for forms with more bound waters by a learned potential (OrbMol-v2, with a cheap continuum), with single points by B3LYP-D4 in C-PCM water in PySCF, 2 runs (15 to 21 atoms): 37 to 60 s each on 8 vCPUs (Intel Xeon).", "a search of outer waters by a learned potential (OrbMol-v2, with a cheap continuum), 8 runs (45 to 54 atoms): 474 to 1,048 s each on 32 vCPUs (AMD EPYC, Intel Xeon).", "relaxation with outer waters by B3LYP-D4 in C-PCM water, in PySCF, 8 runs (45 to 54 atoms): 493 to 834 s each on 16 vCPUs (AMD EPYC, Intel Xeon).", "vibrations with outer waters by B3LYP-D4 in C-PCM water, in PySCF, 8 runs (45 to 54 atoms): 1,742 to 2,528 s each on 32 vCPUs (AMD EPYC, Intel Xeon).", "def2-TZVPD single points in PySCF, in three functionals in SMD water, 6 runs (45 to 48 atoms): 527 to 1,460 s each on 16 vCPUs (AMD EPYC, Intel Xeon).", "relaxation of the likeliest forms by B3LYP-D4 in C-PCM water, in PySCF (21 atoms): 663 s on 8 vCPUs (AMD EPYC).", "vibrations by B3LYP-D4 in C-PCM water, in PySCF, 3 runs (15 to 18 atoms): 215 to 309 s each on 16 vCPUs (AMD EPYC).", "def2-TZVPD single points in PySCF, in three functionals in SMD water, 2 runs (54 atoms): 767 to 847 s each on 32 vCPUs (AMD EPYC)."]}